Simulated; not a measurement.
{"formula": "SrLa2Pt", "space_group": "R3m", "property": "Bader charges", "method": {"name": "r²SCAN, with Bader's analysis of the density", "program": "our DFT code", "known_error": "In our tests on over 100 crystals, our DFT code's and VASP's mean charges of an element differed by 0.01 e in the median, and by about 0.3 e at most, in perchlorates, where our DFT code's match a calculation with all the electrons."}, "notes": ["A Bader charge is not an oxidation state: in a salt it's usually smaller, and in an alloy it also counts how the atoms share the space.", "Our own script averages the atoms' charges, and gives any maximum of the density on a bond between two like atoms of a non-metal or metalloid to those atoms.", "Electrons between the atoms, as in an electride, count as an atom's unless the density has a maximum there.", "The values leave out spin–orbit coupling.", "The remaining notes are on the crystal's structure and ground state.", "r²SCAN can give a metal moments that are too large, or that the real one lacks, and can choose the wrong order."], "caution": "Some of these results are doubtful; see the notes after them.", "structure": {"cell": {"a": 4.308, "c": 30.326}, "sites": [["Sr", "3a", 0, 0, 0], ["La", "3a", 0, 0, 0.2197], ["La", "3a", 0, 0, 0.4502], ["Pt", "3a", 0, 0, 0.8354]], "relaxed_in": "r²SCAN", "starting_structure": "a calculated one from the Alexandria database"}, "values": {"mean_charges_e": {"Sr": null, "La": 0.94, "Pt": -2.14}, "mean_basin_volumes_Å3": {"Sr": 44.7, "La": 37.7, "Pt": 38.4}, "electrons_outside_the_atoms_per_formula_unit": null}, "ground_state": {"method": "r²SCAN", "program": "our DFT code", "energy_above_hull_meV_per_atom": 64, "magnetic_order": "ferromagnetic", "kind_of_order_is_decided_in_this_method": false}, "notes_on_the_results": {"notes": ["The density has maxima away from the nuclei, whose 0.18 electrons per formula unit belong to no atom.", "Some are so faint that a small change of the density could remove them. Sr has +0.45 e with them and about +0.27 without, so its charge is not settled.", "The basins leave out 2% of the cell, where the density is under 0.001 electrons per bohr³ or belongs to no atom."]}, "run_times": {"this_property": ["Our DFT code, r²SCAN single point with Bader charges (4 atoms, 1,728 k-points, spin-polarised): 4.1 min on 16 vCPUs (AMD EPYC)."]}}